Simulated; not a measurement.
{"title": "A matched pair for the selective deposition of Mo: MoCl₅, with SiMe₂(NMe₂)₂ as the inhibitor, on Mo(110) and on TiO₂", "precursor": "MoCl₅ [molybdenum pentachloride]", "inhibitor": "SiMe₂(NMe₂)₂ [bis(dimethylamino)dimethylsilane]", "co-reactant": "H₂ [hydrogen]", "series": ["Selective deposition: MoCl₅ [molybdenum pentachloride], after each inhibitor, on two surfaces. The first is bare Mo(110), and the second is amorphous TiO₂ with 4.1 OH per nm²", "Selective deposition: MoCl₅ [molybdenum pentachloride], after SiMe₂(NMe₂)₂ [bis(dimethylamino)dimethylsilane], on two surfaces. The first is bare Mo(110), and the second is each member in turn"], "method": "Plane-wave PAW DFT, on periodic slabs. Learned potentials quenched any glass and proposed the poses and paths, and r²SCAN+rVV10 refined the lowest, so it gives the structures, bond lengths and charges. The other functionals' energies are single points on those structures, with hybrids only where the slab has a gap. A lower pose or path may exist, and only a few sorts of first reaction were searched. On a layer those were up to three sorts at what is left of the surface, and one attack on the inhibitor.", "known_errors": "Such calculations failed our test of whether they predict a measured selectivity. A kinetic rule, which we fixed beforehand, turned their energies into a call of growth on one surface, on the other, or with no selectivity. It was right for 22 of 50 published cases (44%), where always saying “no selectivity” is right for 25. Of the 25 selective cases it got 6 and had 3 backwards, and it called 9 of the other 25 selective. Where all the functionals agreed it was right for 19 of 38. On 24 further cases it got 11, as does that same guess. This tests the slabs, the energies and that rule together, and says nothing of any one energy's accuracy. The simpler comparisons of rates that are given here weren't tested themselves, and neither they nor the methods' agreement should be read as a forecast of whether or where a film grows. Each surface is one small, ideal patch, which is taken to stay as it is. A rate is that of the most reactive site that was found, however scarce, so a face with few such sites can seem as reactive as one with many. Steps, grain boundaries, dirt, later reactions, the precursor's decomposition in the gas and the growth of nuclei are left out, so a ratio of first steps' rates isn't a film's selectivity. This method's transition states missed our check against measurements: r²SCAN+rVV10 put 18 of 19, mostly of small molecules on silicon and metals, lower against the gas than experiments do, and was off by 0.38 eV on average (76% of their mean size, or 3.7 decades in a rate at 250 °C), and rev-vdW-DF2 by 0.30 eV (59%). A second check judged r²SCAN+rVV10's mean errors by pass marks that we fixed beforehand. Its measurements are mostly of small molecules, and its desorptions mostly of weakly bound ones, near 200 K. The 55 free-energy barriers to desorption from metals were 22% off, mostly too high, which passes, but is no better than guessing one value for all (rev-vdW-DF2 was 30% off, mostly too low, and misses). Without Au and Ag r²SCAN+rVV10's error is 32%, which would miss. The 31 on bare oxides and graphite were 18% off, which passes (rev-vdW-DF2 was 29% off, and misses). The 20 prefactors of desorption were 1.5 decades off, mostly too high, which only just passes, but is no better than guessing one value for all. The 16 free-energy barriers to a first reaction on metals were 26% off, mostly too low, which misses (rev-vdW-DF2 was 26% off, mostly too low, and misses). The 14 free-energy barriers to a layer's decomposition on metals were 51% off, mostly too high, which misses, and is no better than guessing one value for all (rev-vdW-DF2 was 50% off, and misses). The worst was four times too high, in a perfect layer that left its fragments no free site, and 3 more layers gave no value. The 10 chances that a precursor reacts at a collision were 4.2 decades off, too high in 8, which misses, and is no better than guessing one value for all (rev-vdW-DF2 was 4.0 decades off, too high in 8, and misses). About half of those references are our estimates from the dose that saturates a face, whereas the calculation is for its best site. The 12 chances that H₂ or CH₄ reacts at a collision with a metal were 1.6 decades off, too high in 12, which passes (rev-vdW-DF2 was 1.0 decades off, too high in 10, and passes). The 43 full layers' densities were 27% off, which misses. On metals the outcome was right for 42 of 43 molecules that react on heating, and 18 of 27 that leave whole, which misses. Another 5 of its slowest cases hadn't ended. No rate was checked for a precursor of Mo, Ru or Hf, on a native oxide, or for any precursor on a layer.", "definitions": "Energies are electronic ones, in eV, with no zero-point term. A binding energy, a top and a reaction energy count from the surface and the molecule apart, and are negative where they lie lower. A reaction's top is its highest saddle, or what stands in for one, and its products may lie higher still. Its barrier is that top above the whole molecule's bound state, as it's given. No barrier was searched between that state and the gas or a path's start, so the desorption barrier is taken as the binding's size. A reaction's values are those of the site where its path was followed, and its product may lie lower at another. A table of the fastest reaction's rates takes each method's own fastest at each temperature. But on a layer each reaction's way in from the gas was followed too, and gives the top where it's the harder step. A layer's loss counts from the intact layer, with any co-reactant apart. It's that of one of the better-held molecules, so a weaker one may go sooner, and the last ones later. A method that has no value for it is given r²SCAN+rVV10's in the fates. Those and the uptakes are a freshly dosed layer's, before any co-reactant. A star marks what is bound to the surface, and ·H a molecule or ligand that has taken up a hydrogen.", "rates": {"about": "Rates are by transition-state theory, from each named method's energies on r²SCAN+rVV10's structures, with a value for each temperature. The spread is the range of the methods' logarithms. rev-vdW-DF2 and optB88-vdW are close kin, so their agreement shows little. Gases are ideal, with their translation, rigid rotation, symmetry number and spin. Calculated vibrations are r²SCAN+rVV10's harmonic ones, of the whole molecule and of the surface's light atoms that it engages. A small imaginary one counts as real, and any under 50 cm⁻¹ is raised to that. Vibrations from the clean face are r²SCAN+rVV10's harmonic ones for the same sort of state without the inhibitor, so they leave out any entropy that crowding takes. Estimated vibrations come from a rule of ours, which turns a gas's rigid motions into soft vibrations and is fitted to calculated ones, so their prefactors are only typical ones. On 919 calculated states, most of them outside that fit, it misses the free energy's thermal part by 12% on average (about 13-fold in a rate at 280 °C), and by far more with bulky ligands, so it's shifted to match a like calculated state where there is one. Every site is taken to cover 0.2 nm², to match the calculated one, to ignore its neighbours and to trap each molecule that strikes it while it's empty. Desorption follows from that by detailed balance. “At once” marks a constant over kT/h, about 10¹³ s⁻¹, where this theory fails and no spread is given. A reaction's rate is how fast an unreacted site is converted for good, if that were its only reaction. A product can fall back until its by-product leaves, or until a further step uses it up, which is assumed to take a second. Only the time that a site spends unreacted is counted, so a rate can exceed that step's. A reaction with no barrier, whose product lies below the bound molecule, is taken straight from the gas, with no wait as that molecule, so its rate is an upper limit. A layer's group that leaves as a molecule counts as lost only once it's in the gas. An H atom that splits off an arriving molecule on a metal is assumed not to return. The rate includes the wait for a molecule, so it can't exceed the collisions, and methods that all reach that limit may still differ on the barrier. Tunnelling, other conformers and a weakly bound molecule's free gliding are left out, so the spread isn't the whole error. These are single steps on an ideal face, and not rates of growth.", "celsius": [250, 400, 550], "pressures_Pa": {"precursor": 10, "inhibitor": 100, "co-reactant": 100}}, "surfaces": {"Mo(110)": {"is": "bare Mo(110)", "work_function_eV": {"r²SCAN+rVV10": 4.74}}, "TiO₂": {"is": "amorphous TiO₂ with 4.1 OH per nm²", "note": "This is one patch of 1.5 nm² of one glass, whose sites differ from each other and from other patches'. It has a hollow about 5 Å deep. In r²SCAN+rVV10 its three water molecules gain 1.35, 1.05 and 0.44 eV in turn, so the last is too weakly bound to stay even in moist air, and the second would probably desorb in a hot, dry reactor.", "slab's_band_edges_from_the_vacuum_eV": {"r²SCAN+rVV10": {"highest_filled": -7.82, "lowest_empty": -4.6}, "HSE06-D3(BJ)": {"highest_filled": -8.55, "lowest_empty": -4.15}}}}, "precursor_on_the_clean_surfaces": {"Mo(110)": {"doubts": ["Some of these results are doubtful; see the notes after them."], "whole_molecule": {"held_by": "4 bonds between its Mo and the face's Mo and 8 bonds between its Cl and the face's Mo", "shortest_distances_Å": {"its Mo to the face's Mo": 2.58, "its Cl to the face's Mo": 2.41}, "its_most_stretched_bond": "Mo–Cl, by 16%", "bader_charge_of_the_bound_molecule_e": -1.8, "binding_energy_eV": {"r²SCAN+rVV10": -6.78, "rev-vdW-DF2": -6.31, "optB88-vdW": -6.23, "spread": "0.55 eV (8%)"}, "vibrations": "calculated", "desorption": {"log10_prefactor_per_second_at_400_C": 17.4, "log10_rate_constant_per_second": {"r²SCAN+rVV10": [-46.6, -32.3, -23.3], "rev-vdW-DF2": [-42.0, -28.8, -20.4], "optB88-vdW": [-41.3, -28.2, -19.9], "spread": [5.3, 4.1, 3.4]}}}, "fastest_reaction_by_r²SCAN+rVV10_at_400_C": {"equation": "MoCl₅ → MoCl₄* + Cl*", "doubts": ["Some of these results are doubtful; see the notes after them."], "sort": "scission of its Mo–Cl bond", "bader_charge_of_the_gas's_atoms_at_its_end_e": -2.19, "reaction_energy_eV": {"r²SCAN+rVV10": -7.56, "rev-vdW-DF2": -6.98, "optB88-vdW": -6.85, "spread": "0.71 eV (9%)"}, "vibrations": "calculated", "notes_on_the_results": {"doubts": ["No barrier was found on the path to its product, so its rate is an upper limit."]}}, "log10_rate_of_the_fastest_reaction_per_site_per_second": {"r²SCAN+rVV10": [4.1, 4.1, 4.0], "rev-vdW-DF2": [4.1, 4.1, 4.0], "optB88-vdW": [4.1, 4.1, 4.0], "spread": [0.0, 0.0, 0.0]}, "notes_on_the_results": {"doubts": ["The search for poses also met a reacted state (MoCl₅ → MoCl₃* + Cl* + Cl*) at about -7.7 eV in r²SCAN+rVV10, below the bound molecule and every product on the surface that is given. No path to it is given, so the molecule may be held more firmly than these values and rates suggest."]}}, "TiO₂": {"cell": "1.46 nm², 117 atoms before the gas, 1×1 k-points and 540 eV", "doubts": ["Some of these results are doubtful; see the notes after them."], "whole_molecule": {"held_by": "1 bond between its Mo and the face's O, 2 bonds between its Cl and the face's Ti and 1 hydrogen bond between its Cl and the face's H", "shortest_distances_Å": {"its Mo to the face's O": 1.76, "its Cl to the face's Ti": 2.46, "its Cl to the face's H": 2.37}, "its_most_stretched_bond": "Mo–Cl, by 19%", "bader_charge_of_the_bound_molecule_e": -0.45, "binding_energy_eV": {"r²SCAN+rVV10": -1.52, "rev-vdW-DF2": -1.21, "optB88-vdW": -1.39, "HSE06-D3(BJ)": -1.62, "spread": "0.41 eV (27%)"}, "vibrations": "calculated", "desorption": {"log10_prefactor_per_second_at_400_C": 18.1, "log10_rate_constant_per_second": {"r²SCAN+rVV10": [4.8, 7.8, 9.6], "rev-vdW-DF2": [7.8, 10.1, 11.5], "optB88-vdW": [6.0, 8.7, 10.4], "HSE06-D3(BJ)": [3.8, 7.0, 9.0], "spread": [4.0, 3.1, 2.5]}}}, "fastest_reaction_by_r²SCAN+rVV10_at_400_C": {"equation": "O–H* + MoCl₅ → O–MoCl₄* + HCl", "sort": "exchange of its Cl with the face's O–H", "lengths_at_its_top_Å": {"O–H, parting": 1.07, "H–Cl, forming": 1.72, "Mo–O, forming": 1.89}, "barrier_eV": {"rev-vdW-DF2": 0.5, "optB88-vdW": 0.49, "HSE06-D3(BJ)": 0.51}, "top_eV": {"r²SCAN+rVV10": -0.98, "rev-vdW-DF2": -0.71, "optB88-vdW": -0.9, "HSE06-D3(BJ)": -1.12, "spread": "0.41 eV (42%)"}, "reaction_energy_with_the_by_product_in_the_gas_eV": {"r²SCAN+rVV10": -1.39, "rev-vdW-DF2": -1.15, "optB88-vdW": -1.32, "HSE06-D3(BJ)": -1.6, "spread": "0.45 eV (32%)"}, "desorption_barrier_of_the_by_product_eV": {"r²SCAN+rVV10": 0.44, "rev-vdW-DF2": 0.35, "optB88-vdW": 0.41, "HSE06-D3(BJ)": 0.4, "spread": "0.09 eV (20%)"}, "vibrations": "calculated and estimated"}, "log10_rate_of_the_fastest_reaction_per_site_per_second": {"r²SCAN+rVV10": [4.1, 4.0, 3.6], "rev-vdW-DF2": [3.9, 2.9, 2.1], "optB88-vdW": [4.1, 3.9, 3.2], "HSE06-D3(BJ)": [4.1, 4.1, 3.9], "spread": [0.2, 1.2, 1.8]}, "other_reactions": [{"equation": "MoCl₅ → MoCl₄* + Cl*, with one of the face's O pulled off it and onto the Mo", "r²SCAN+rVV10": {"reaction_energy_eV": -2.03}, "notes_on_the_results": {"doubts": ["At 400 °C its product mostly falls back."]}}], "notes_on_the_results": {"doubts": ["One of the face's protons moved to, or well towards, another atom under the bound molecule. The binding includes that, and no barrier to it was searched for.", "D3's coefficients for Mo switch near these structures, by a step of about 0.08 eV for each such atom, so HSE06-D3(BJ)'s values are less sure."]}}}, "inhibitor_on_the_clean_surfaces": {"Mo(110)": {"doubts": ["Some of these results are doubtful; see the notes after them."], "whole_molecule": {"held_by": "2 bonds between its N and the face's Mo, 2 bonds between its Si and the face's Mo and 2 bonds between its C and the face's Mo", "shortest_distances_Å": {"its N to the face's Mo": 2.25, "its Si to the face's Mo": 2.76, "its C to the face's Mo": 2.63}, "its_most_stretched_bond": "Si–N, by 16%", "bader_charge_of_the_bound_molecule_e": -0.75, "binding_energy_eV": {"r²SCAN+rVV10": -1.84, "rev-vdW-DF2": -1.55, "optB88-vdW": -1.46, "spread": "0.38 eV (21%)"}, "vibrations": "calculated", "desorption": {"log10_prefactor_per_second_at_400_C": 21.1, "log10_rate_constant_per_second": {"r²SCAN+rVV10": [3.5, 7.4, 9.9], "rev-vdW-DF2": [6.2, 9.6, 11.7], "optB88-vdW": [7.1, 10.3, 12.2], "spread": [3.6, 2.9, 2.3]}}}, "fastest_reaction_by_r²SCAN+rVV10_at_400_C": {"equation": "SiMe₂(NMe₂)₂ → C₆H₁₇N₂Si* + H*, by C–H scission", "doubts": ["Some of these results are doubtful; see the notes after them."], "sort": "scission of one of its C–H bonds", "lengths_at_its_top_Å": {"C–H, parting": 1.44}, "bader_charge_of_the_gas's_atoms_at_its_end_e": -1.15, "barrier_eV": {"r²SCAN+rVV10": 0.31, "rev-vdW-DF2": 0.27, "optB88-vdW": 0.23, "spread": "0.08 eV (26%)"}, "reaction_energy_eV": {"r²SCAN+rVV10": -2.79, "rev-vdW-DF2": -2.43, "optB88-vdW": -2.37, "spread": "0.42 eV (15%)"}, "vibrations": "calculated and estimated", "log10_prefactor_per_second_at_400_C": 13.3, "notes_on_the_results": {"doubts": ["Its reaction energy is that of a lower form of the product, to which no way was calculated."]}}, "log10_rate_of_the_fastest_reaction_per_site_per_second": {"r²SCAN+rVV10": [5.3, 5.2, 5.2], "rev-vdW-DF2": [5.3, 5.2, 5.0], "optB88-vdW": [5.3, 5.2, 4.8], "spread": [0.0, 0.0, 0.4]}, "other_reactions": [{"equation": "SiMe₂(NMe₂)₂ → SiMe₂(NMe₂)* + NMe₂*", "doubts": ["Some of these results are doubtful; see the notes after them."], "r²SCAN+rVV10": {"reaction_energy_eV": -2.49}, "notes_on_the_results": {"doubts": ["At 400 °C its product mostly falls back.", "On its path the molecule comes near its periodic image, so the values include that contact."]}}], "notes_on_the_results": {"doubts": ["The bound molecule comes within 3.0 Å of its periodic image, so its energy includes that contact."]}}, "TiO₂": {"cell": "1.46 nm², 117 atoms before the gas, 1×1 k-points and 540 eV", "whole_molecule": {"held_by": "2 bonds between its N and the face's Ti", "shortest_distances_Å": {"its N to the face's Ti": 2.36}, "its_most_stretched_bond": "Si–N, by 4%", "bader_charge_of_the_bound_molecule_e": 0.26, "binding_energy_eV": {"r²SCAN+rVV10": -1.38, "rev-vdW-DF2": -1.15, "optB88-vdW": -1.41, "HSE06-D3(BJ)": -1.32, "ωB97M-V": -1.38, "spread": "0.26 eV (19%)"}, "vibrations": "calculated", "desorption": {"log10_prefactor_per_second_at_400_C": 20.4, "log10_rate_constant_per_second": {"r²SCAN+rVV10": [8.9, 11.5, 13.1], "rev-vdW-DF2": [11.1, "at once", "at once"], "optB88-vdW": [8.6, 11.3, 12.9], "HSE06-D3(BJ)": [9.5, 12.0, "at once"], "ωB97M-V": [9.0, 11.5, 13.1], "spread": [2.5, null, null]}}}, "fastest_reaction_by_r²SCAN+rVV10_at_400_C": {"equation": "O–H* + SiMe₂(NMe₂)₂ → O–SiMe₂(NMe₂)* + HNMe₂", "doubts": ["Some of these results are doubtful; see the notes after them."], "sort": "exchange of its NMe₂ with the face's O–H", "lengths_at_its_top_Å": {"O–H, parting": 2.19, "H–N, forming": 1.02, "Si–O, forming": 3.04}, "barrier_eV": {"r²SCAN+rVV10": 0.35, "rev-vdW-DF2": 0.34, "optB88-vdW": 0.3, "HSE06-D3(BJ)": 0.22, "spread": "0.13 eV (37%)"}, "reaction_energy_with_the_by_product_in_the_gas_eV": {"r²SCAN+rVV10": -1.45, "rev-vdW-DF2": -1.26, "optB88-vdW": -1.45, "HSE06-D3(BJ)": -1.53, "spread": "0.27 eV (19%)"}, "desorption_barrier_of_the_by_product_eV": {"r²SCAN+rVV10": 0.62, "rev-vdW-DF2": 0.56, "optB88-vdW": 0.76, "HSE06-D3(BJ)": 0.72, "spread": "0.20 eV (32%)"}, "vibrations": "calculated", "log10_prefactor_per_second_at_400_C": 11.3, "notes_on_the_results": {"doubts": ["Its saddle is very loose, or another motion's."]}}, "log10_rate_of_the_fastest_reaction_per_site_per_second": {"r²SCAN+rVV10": [3.8, 2.0, 0.9], "rev-vdW-DF2": [1.7, 0.4, -0.4], "optB88-vdW": [4.5, 2.7, 1.4], "HSE06-D3(BJ)": [4.4, 2.5, 1.3], "spread": [2.8, 2.3, 1.8]}, "other_reactions": [{"equation": "SiMe₂(NMe₂)₂ → SiMe₂(NMe₂)* + NMe₂*", "doubts": ["Some of these results are doubtful; see the notes after them."], "r²SCAN+rVV10": {"reaction_energy_eV": -1.43}, "notes_on_the_results": {"doubts": ["At 400 °C its product mostly falls back.", "A path with a saddle 0.16 eV lower was passed over, for its poorer product or its other stages.", "Its reaction energy is that of a lower form of the product, to which no way was calculated."]}}]}}, "inhibitor_layers": {"Mo(110)": {"form": "a layer of SiC₆H₁₇N₂ from SiMe₂(NMe₂)₂, held by C–Mo and N–Mo bonds (SiMe₂(NMe₂)₂ → SiC₆H₁₇N₂* + ½ H₂)", "doubts": ["Some of these results are doubtful; see the notes after them."], "molecules_in_the_cell": 3, "molecules_per_nm2": 2.0, "height_Å": 5.6, "bonds_to_the_face": {"C–Mo": {"for_each_molecule": 2.3, "mean_Å": 2.39}, "N–Mo": {"for_each_molecule": 1.7, "mean_Å": 2.5}}, "share_of_the_face_hidden_from_above": 0.94, "widest_opening_from_above_Å": 1.3, "widest_opening_with_one_missing_Å": 5.2, "energy_of_adding_the_first_eV": {"r²SCAN+rVV10": -2.08, "rev-vdW-DF2": -1.85, "optB88-vdW": -1.8, "spread": "0.28 eV (13%)"}, "loss_by_heat": {"equation": "C₆H₁₇N₂Si* → CH₂* + C₅H₁₅N₂Si*", "doubts": ["Only the scission of one of each molecule's Si–C bonds was searched. Its other bonds may part far sooner.", "Some of these results are doubtful; see the notes after them."], "top_eV": {"r²SCAN+rVV10": 0.24, "rev-vdW-DF2": 0.2, "optB88-vdW": 0.29, "spread": "0.09 eV (37%)"}, "reaction_energy_eV": {"r²SCAN+rVV10": -0.36, "rev-vdW-DF2": -0.3, "optB88-vdW": -0.18, "spread": "0.18 eV (50%)"}, "vibrations": "calculated and estimated", "log10_rate_of_crossing_its_top_per_molecule_per_second": {"r²SCAN+rVV10": [10.7, 11.2, 11.5], "rev-vdW-DF2": [11.1, 11.5, 11.7], "optB88-vdW": [10.3, 10.9, 11.2], "spread": [0.8, 0.6, 0.5]}, "notes_on_the_results": {"doubts": ["By r²SCAN+rVV10 at 400 °C its product mostly falls back, so its rate of crossing is an upper limit on its decomposing by this path.", "In C₆H₁₇N₂Si* → CH₂* + C₅H₁₅N₂Si* nothing was followed to the gas. Its products lie where the path ended, which may be far above their lowest places. So the molecule may decompose nearly as fast as it crosses that top."]}}, "notes_on_the_results": {"doubts": ["The program warned of the cell with 4 molecules (density in vacuum)."]}}, "TiO₂": {"form": "a layer of SiC₄H₁₂N from SiMe₂(NMe₂)₂, held by Si–O and N–Ti bonds, in place of some of the face's H (SiMe₂(NMe₂)₂ + H* → SiC₄H₁₂N* + C₂H₇N)", "molecules_in_the_cell": 3, "molecules_per_nm2": 2.0, "height_Å": 3.3, "bonds_to_the_face": {"Si–O": {"for_each_molecule": 1.0, "mean_Å": 1.66}, "N–Ti": {"for_each_molecule": 0.3, "mean_Å": 2.46}}, "share_of_the_face_hidden_from_above": 0.75, "widest_opening_from_above_Å": 4.2, "widest_opening_with_one_missing_Å": 7.4, "face's_protons_left_in_the_cell": {"O–H": 3}, "energy_of_adding_the_first_eV": {"r²SCAN+rVV10": -1.43, "rev-vdW-DF2": -1.34, "optB88-vdW": -1.54, "HSE06-D3(BJ)": -1.59, "ωB97M-V": -1.41, "spread": "0.25 eV (17%)"}, "loss_by_heat": {"equation": "C₄H₁₂NOSi* + H* → C₄H₁₃NOSi", "doubts": ["Some of these results are doubtful; see the notes after them."], "top_eV": {"r²SCAN+rVV10": 0.88, "rev-vdW-DF2": 0.84, "optB88-vdW": 0.87, "HSE06-D3(BJ)": 0.87, "spread": "0.04 eV (5%)"}, "reaction_energy_with_the_by_product_in_the_gas_eV": {"r²SCAN+rVV10": 1.57, "rev-vdW-DF2": 1.26, "optB88-vdW": 1.6, "HSE06-D3(BJ)": 1.62, "spread": "0.36 eV (23%)"}, "vibrations": "calculated", "log10_rate_per_molecule_per_second": {"r²SCAN+rVV10": [4.5, 6.2, 7.2], "rev-vdW-DF2": [4.9, 6.5, 7.5], "optB88-vdW": [4.5, 6.2, 7.3], "HSE06-D3(BJ)": [4.5, 6.2, 7.3], "spread": [0.4, 0.3, 0.3]}, "notes_on_the_results": {"doubts": ["A stretch of its way has no located saddle, and a higher one may lie there.", "The layer is crowded, in that its weakest molecule gains 0.3 eV less than a lone one in r²SCAN+rVV10. Any one molecule's loss can relieve that, so a fast loss may only thin the layer."]}}, "loss_by_H₂": {"equation": "C₄H₁₂NOSi* + H₂ → C₄H₁₃NOSi + H*", "doubts": ["Some of these results are doubtful; see the notes after them."], "top_eV": {"r²SCAN+rVV10": 1.64, "rev-vdW-DF2": 1.68, "optB88-vdW": 1.73, "HSE06-D3(BJ)": 1.65, "spread": "0.09 eV (5%)"}, "reaction_energy_with_the_by_product_in_the_gas_eV": {"r²SCAN+rVV10": 2.57, "rev-vdW-DF2": 2.41, "optB88-vdW": 2.75, "HSE06-D3(BJ)": 2.53, "spread": "0.34 eV (13%)"}, "vibrations": "calculated", "log10_rate_per_molecule_per_second": {"r²SCAN+rVV10": [-14.6, -9.3, -6.5], "rev-vdW-DF2": [-13.2, -9.1, -6.7], "optB88-vdW": [-16.3, -10.5, -7.2], "HSE06-D3(BJ)": [-14.2, -9.1, -6.6], "spread": [3.1, 1.4, 0.7]}, "notes_on_the_results": {"doubts": ["The layer is crowded, in that its weakest molecule gains 0.3 eV less than a lone one in r²SCAN+rVV10. Any one molecule's loss can relieve that, so a fast loss may only thin the layer."]}}}}, "precursor_on_a_full_layer": {"Mo(110)": {"note": "These take the layer as given, though r²SCAN+rVV10 doesn't show it to stay at 250 or 400 or 550 °C.", "cell": "1.54 nm², with 166 atoms in the slab and its layer, 2×2 k-points and a cutoff of 510 eV", "doubts": ["Some of these results are doubtful; see the notes after them."], "not_searched": ["No further reaction was searched, since in the learned potential the precursor reacts freely with the face itself."], "whole_molecule": {"held_by": "the charge that it has traded with the surface, with no bond or hydrogen bond, going by distances", "shortest_distances_Å": {"its Mo to an inhibitor's H": 2.69}, "height_of_its_Mo_above_the_undisturbed_layer's_highest_heavy_atom_Å": 1.2, "bader_charge_of_the_bound_molecule_e": -1.0, "binding_energy_eV": {"r²SCAN+rVV10": -2.78, "rev-vdW-DF2": -2.24, "optB88-vdW": -2.51, "spread": "0.54 eV (19%)"}, "vibrations": "estimated", "desorption": {"log10_prefactor_per_second_at_400_C": 16.8, "log10_rate_constant_per_second": {"r²SCAN+rVV10": [-8.6, -2.9, 0.7], "rev-vdW-DF2": [-3.3, 1.2, 4.0], "optB88-vdW": [-6.0, -0.8, 2.4], "spread": [5.3, 4.1, 3.3]}}}, "fastest_reaction_by_r²SCAN+rVV10_at_400_C": {"doubts": ["Its top is a structure with a sum of its reacting bonds' lengths held where, in DFT's own scan along that, the force on its spring changed sign.", "Some of these results are doubtful; see the notes after them."], "sort": "scission of its Mo–Cl bond", "lengths_at_its_top_Å": {"Mo–Cl, parting": 3.26}, "barrier_eV": "Its top lies below the bound state that is given.", "top_eV": {"r²SCAN+rVV10": -5.55, "rev-vdW-DF2": -4.98, "optB88-vdW": -5.07, "spread": "0.57 eV (10%)"}, "vibrations": "from the clean face and estimated", "notes_on_the_results": {"doubts": ["A constrained structure stands in for its transition state, so its rate is rough.", "The search moved inhibitors by up to 2.6 Å across the face, and the energies include that. No barrier to those moves was calculated, so the layer may block more than this shows.", "Other bonds changed too, or an inhibitor was pushed up, and the energies include that."]}}, "log10_rate_of_the_fastest_reaction_per_site_per_second": {"r²SCAN+rVV10": [4.1, 4.1, 4.0], "rev-vdW-DF2": [4.1, 4.1, 4.0], "optB88-vdW": [4.1, 4.1, 4.0], "spread": [0.0, 0.0, 0.0]}, "other_reactions": [{"equation": "MoCl₅ → its products* (Mo–Cl parted)", "doubts": ["Some of these results are doubtful; see the notes after them."], "notes_on_the_results": {"doubts": ["No barrier was found.", "That nothing hinders its way from the gas is the learned potential's finding alone.", "The search moved inhibitors by up to 2.5 Å across the face, and the energies include that. No barrier to those moves was calculated, so the layer may block more than this shows."]}}], "notes_on_the_results": {"doubts": ["The bound precursor is partly or wholly an ion, with no bond to the face or the layer. Such ions repel, so this binding holds only for about one to a cell, and doesn't show that they would fill the sites. No hybrid checked that transfer of charge, which semilocal functionals tend to overstate."]}}, "TiO₂": {"note": "These take the layer as given, though r²SCAN+rVV10 doesn't show it to stay at 250 or 400 or 550 °C.", "cell": "1.46 nm², with 168 atoms in the slab and its layer, 1×1 k-points and a cutoff of 540 eV", "doubts": ["Some of these results are doubtful; see the notes after them."], "whole_molecule": {"held_by": "the charge that it has traded with the surface, with no bond or hydrogen bond, going by distances", "shortest_distances_Å": {"its Cl to the face's Ti": 3.34}, "height_of_its_Mo_above_the_undisturbed_layer's_highest_heavy_atom_Å": 0.0, "bader_charge_of_the_bound_molecule_e": -0.46, "binding_energy_eV": {"r²SCAN+rVV10": -0.91, "rev-vdW-DF2": -0.74, "optB88-vdW": -1.03, "HSE06-D3(BJ)": -0.88, "spread": "0.29 eV (32%)"}, "vibrations": "estimated", "desorption": {"log10_prefactor_per_second_at_400_C": 16.5, "log10_rate_constant_per_second": {"r²SCAN+rVV10": [9.1, 10.8, 11.8], "rev-vdW-DF2": [10.8, 12.1, 12.9], "optB88-vdW": [8.0, 9.9, 11.1], "HSE06-D3(BJ)": [9.5, 11.1, 12.1], "spread": [2.8, 2.2, 1.8]}}}, "fastest_reaction_by_r²SCAN+rVV10_at_400_C": {"equation": "O–H* + MoCl₅ → O–MoCl₄* + HCl", "doubts": ["Some of these results are doubtful; see the notes after them."], "sort": "exchange of its Cl with the face's O–H", "lengths_at_its_top_Å": {"O–H, parting": 1.3, "H–Cl, forming": 1.46, "Mo–O, forming": 1.89}, "barrier_eV": {"r²SCAN+rVV10": 0.61, "rev-vdW-DF2": 0.68, "optB88-vdW": 0.69, "HSE06-D3(BJ)": 0.62, "spread": "0.08 eV (13%)"}, "top_eV": {"r²SCAN+rVV10": -0.3, "rev-vdW-DF2": -0.06, "optB88-vdW": -0.33, "HSE06-D3(BJ)": -0.25, "spread": "0.27 eV (90%)"}, "reaction_energy_with_the_by_product_in_the_gas_eV": {"r²SCAN+rVV10": -0.58, "rev-vdW-DF2": -0.39, "optB88-vdW": -0.59, "HSE06-D3(BJ)": -0.87, "spread": "0.48 eV (83%)"}, "desorption_barrier_of_the_by_product_eV": {"r²SCAN+rVV10": 0.32, "rev-vdW-DF2": 0.3, "optB88-vdW": 0.37, "HSE06-D3(BJ)": 0.34, "spread": "0.07 eV (22%)"}, "vibrations": "calculated and estimated", "log10_prefactor_per_second_at_400_C": 12.6, "notes_on_the_results": {"doubts": ["Other bonds changed too, or an inhibitor was pushed up, and the energies include that."]}}, "log10_rate_of_the_fastest_reaction_per_site_per_second": {"r²SCAN+rVV10": [3.1, 2.4, 1.9], "rev-vdW-DF2": [0.8, 0.5, 0.4], "optB88-vdW": [3.3, 2.6, 2.1], "HSE06-D3(BJ)": [2.6, 2.0, 1.6], "spread": [2.5, 2.1, 1.7]}, "other_reactions": [{"equation": "MoCl₅ → MoCl₄* + Cl*", "doubts": ["Some of these results are doubtful; see the notes after them."], "notes_on_the_results": {"doubts": ["At 400 °C its product mostly falls back.", "Other bonds changed too, or an inhibitor was pushed up, and the energies include that."]}}, {"equation": "O–[C₄H₁₂NSi]* + MoCl₅ → O–MoCl₄* + [C₄H₁₂NSi]Cl*, where the inhibitor's group is in square brackets", "r²SCAN+rVV10": {"top_eV": 0.07}, "notes_on_the_results": {"doubts": ["At 400 °C its product mostly falls back."]}}], "notes_on_the_results": {"doubts": ["The bound precursor is partly or wholly an ion, with no bond to the face or the layer. Such ions repel, so this binding holds only for about one to a cell, and doesn't show that they would fill the sites."]}}}, "precursor_on_a_layer_with_one_molecule_missing": {"Mo(110)": {"note": "These take the layer as given, though r²SCAN+rVV10 doesn't show it to stay at 250 or 400 or 550 °C.", "cell": "1.54 nm², with 140 atoms in the slab and its layer, 2×2 k-points and a cutoff of 510 eV", "doubts": ["Some of these results are doubtful; see the notes after them."], "not_searched": ["No further reaction was searched, since in the learned potential the precursor reacts freely with the face itself."], "whole_molecule": {"held_by": "bonding of its Mo to the face's Mo and bonding of its Cl to the face's Mo", "shortest_distances_Å": {"its Mo to the face's Mo": 2.57}, "height_of_its_Mo_above_the_undisturbed_layer's_highest_heavy_atom_Å": -2.6, "bader_charge_of_the_bound_molecule_e": -2.18, "binding_energy_eV": {"r²SCAN+rVV10": -6.86, "rev-vdW-DF2": -6.37, "optB88-vdW": -6.38, "spread": "0.49 eV (7%)"}, "vibrations": "estimated", "desorption": {"log10_prefactor_per_second_at_400_C": 18.1, "log10_rate_constant_per_second": {"r²SCAN+rVV10": [-46.7, -32.2, -23.1], "rev-vdW-DF2": [-42.0, -28.6, -20.1], "optB88-vdW": [-42.1, -28.6, -20.1], "spread": [4.7, 3.6, 3.0]}}}, "fastest_reaction_by_r²SCAN+rVV10_at_400_C": {"equation": "MoCl₅ → MoCl₄* + Cl*", "doubts": ["Some of these results are doubtful; see the notes after them."], "sort": "scission of its Mo–Cl bond", "reaction_energy_eV": {"r²SCAN+rVV10": -7.25, "rev-vdW-DF2": -6.67, "optB88-vdW": -6.66, "spread": "0.59 eV (8%)"}, "vibrations": "from the clean face and estimated", "notes_on_the_results": {"doubts": ["No barrier was found on the path to its product, so its rate is an upper limit.", "That nothing hinders its way from the gas is the learned potential's finding alone.", "Other bonds changed too, or an inhibitor was pushed up, and the energies include that."]}}, "log10_rate_of_the_fastest_reaction_per_site_per_second": {"r²SCAN+rVV10": [4.1, 4.1, 4.0], "rev-vdW-DF2": [4.1, 4.1, 4.0], "optB88-vdW": [4.1, 4.1, 4.0], "spread": [0.0, 0.0, 0.0]}, "other_reactions": [{"equation": "MoCl₅ → its products* (Mo–Cl parted)", "doubts": ["Some of these results are doubtful; see the notes after them."], "r²SCAN+rVV10": {"reaction_energy_eV": -7.25}, "notes_on_the_results": {"doubts": ["No barrier was found.", "That nothing hinders its way from the gas is the learned potential's finding alone."]}}], "notes_on_the_results": {"doubts": ["The search moved inhibitors by up to 2.3 Å across the face, and the energies include that. No barrier to those moves was calculated, so the layer may block more than this shows."]}}, "TiO₂": {"note": "These take the layer as given, though r²SCAN+rVV10 doesn't show it to stay at 250 or 400 or 550 °C.", "cell": "1.46 nm², with 151 atoms in the slab and its layer, 1×1 k-points and a cutoff of 540 eV", "doubts": ["Some of these results are doubtful; see the notes after them."], "whole_molecule": {"held_by": "bonding of its Mo to the face's O, bonding of its Cl to the face's Ti and hydrogen bonding of its Cl to the face's H", "shortest_distances_Å": {"its Cl to the face's H": 2.31, "its Cl to the face's Ti": 2.51, "its Mo to the face's O": 1.93}, "height_of_its_Mo_above_the_undisturbed_layer's_highest_heavy_atom_Å": -0.7, "bader_charge_of_the_bound_molecule_e": -0.24, "binding_energy_eV": {"r²SCAN+rVV10": -1.54, "rev-vdW-DF2": -1.27, "optB88-vdW": -1.55, "HSE06-D3(BJ)": -1.65, "spread": "0.38 eV (25%)"}, "vibrations": "estimated", "desorption": {"log10_prefactor_per_second_at_400_C": 17.7, "log10_rate_constant_per_second": {"r²SCAN+rVV10": [2.9, 6.2, 8.3], "rev-vdW-DF2": [5.6, 8.3, 10.0], "optB88-vdW": [2.9, 6.2, 8.3], "HSE06-D3(BJ)": [1.9, 5.5, 7.7], "spread": [3.7, 2.8, 2.3]}}}, "fastest_reaction_by_r²SCAN+rVV10_at_400_C": {"equation": "O–H* + MoCl₅ → O–MoCl₄* + HCl", "doubts": ["Some of these results are doubtful; see the notes after them."], "sort": "exchange of its Cl with the face's O–H", "lengths_at_its_top_Å": {"O–H, parting": 1.25, "H–Cl, forming": 1.52, "Mo–O, forming": 1.92}, "barrier_eV": {"r²SCAN+rVV10": 1.06, "rev-vdW-DF2": 0.9, "optB88-vdW": 0.97, "HSE06-D3(BJ)": 1.04, "spread": "0.16 eV (15%)"}, "top_eV": {"r²SCAN+rVV10": -0.48, "rev-vdW-DF2": -0.36, "optB88-vdW": -0.59, "HSE06-D3(BJ)": -0.61, "spread": "0.25 eV (52%)"}, "reaction_energy_with_the_by_product_in_the_gas_eV": {"r²SCAN+rVV10": -0.92, "rev-vdW-DF2": -0.82, "optB88-vdW": -1.0, "HSE06-D3(BJ)": -1.22, "spread": "0.40 eV (43%)"}, "desorption_barrier_of_the_by_product_eV": {"r²SCAN+rVV10": 0.45, "rev-vdW-DF2": 0.37, "optB88-vdW": 0.46, "HSE06-D3(BJ)": 0.42, "spread": "0.09 eV (20%)"}, "vibrations": "calculated and estimated", "log10_prefactor_per_second_at_400_C": 13.2, "notes_on_the_results": {"doubts": ["Other bonds changed too, or an inhibitor was pushed up, and the energies include that."]}}, "log10_rate_of_the_fastest_reaction_per_site_per_second": {"r²SCAN+rVV10": [2.9, 3.0, 2.4], "rev-vdW-DF2": [3.0, 2.2, 1.7], "optB88-vdW": [3.7, 3.6, 3.0], "HSE06-D3(BJ)": [3.5, 3.7, 3.1], "spread": [0.8, 1.5, 1.4]}, "other_reactions": [{"equation": "O–[C₄H₁₂NSi]* + MoCl₅ → O–MoCl₄* + [C₄H₁₂NSi]Cl*, where the inhibitor's group is in square brackets", "doubts": ["Some of these results are doubtful; see the notes after them."], "r²SCAN+rVV10": {"top_eV": 0.13, "reaction_energy_eV": -0.9}, "notes_on_the_results": {"doubts": ["At 400 °C its product mostly falls back.", "Its saddle wasn't followed down to the reactants and the products.", "Other bonds changed too, or an inhibitor was pushed up, and the energies include that."]}}], "notes_on_the_results": {"doubts": ["D3's coefficients for Mo switch near these structures, by a step of about 0.09 eV for each such atom, so HSE06-D3(BJ)'s values are less sure."]}}}, "comparison": {"about": "These are calculated steps on ideal slabs, and no forecast of whether or where a film grows, even where the methods agree. A rule that we built on such steps called 22 of 50 published cases of selective deposition rightly (44%), where always saying “no selectivity” gets 25. What follows comes from the same states as the rates above. The precursor's uptake is how often an empty site gains it for at least a second. Where the bound molecule stays that long, every collision is assumed to count, less any that a calculated saddle before that state turns back. Otherwise it's the collisions times the chance of its likeliest reaction that leaves its central atom there. It has a range where a product can fall back or carry that atom off, or where the whole molecule, if it ignored its neighbours, would fill most sites but leaves within a second, as the further step that uses that state up takes a second or no time. Where r²SCAN+rVV10 has a by-product leave within that second, its calculated exit is the further step, and gives no range. By our own criterion the inhibitor stays where a lone molecule takes the layer's form within 100 s at 100 Pa, and then can't return to the gas within a second. A form that loses an H to a metal, or an acidic one to a bare metallic nitride's N or a metal's adsorbed O (whose hop to the metal is assumed), stays instead unless it's over 0.2 eV uphill in free energy, with that H adsorbed or gone as H₂ at 0.1 Pa, and always where we lack the H's energy. The layer is then taken to be complete, unless heat removes one of its molecules, or takes one over the top of a scission on a metal (other than a β hydrogen's), within a second, which may only thin it, and the precursor then has no rate. Nor has it where a form that wouldn't last crosses such a top, or loses one of two fragments other than H, sooner than it returns to the gas. Otherwise, where no form stays the surface is taken to be clean, though a few molecules may still break there, and where only another form does, whose layer wasn't calculated, the precursor has no rate. A layer is full by our own cut-off on what a further molecule gains, and a missing molecule's site is as it was before the inhibitor came. Further bonds, cross-links and reactions of a molecule's leftover ligands are left out, and only a few sorts of loss were searched. A form that has given off a by-product is assumed not to return, though on a hydroxylated oxide it might, by taking a neighbouring OH's proton.", "the_inhibitor's_fate": {"Mo(110)": {"note": "These leave out a possible way of decomposing, which wasn't searched.", "r²SCAN+rVV10": ["thins or decomposes", "thins or decomposes", "thins or decomposes"], "rev-vdW-DF2": ["thins or decomposes", "thins or decomposes", "thins or decomposes"], "optB88-vdW": ["thins or decomposes", "thins or decomposes", "thins or decomposes"]}, "TiO₂": {"r²SCAN+rVV10": ["thins or decomposes", "thins or decomposes", "thins or decomposes"], "rev-vdW-DF2": ["thins or decomposes", "thins or decomposes", "thins or decomposes"], "optB88-vdW": ["thins or decomposes", "thins or decomposes", "thins or decomposes"], "HSE06-D3(BJ)": ["thins or decomposes", "thins or decomposes", "thins or decomposes"]}}, "log10_of_the_precursor's_uptake_on_Mo(110)_over_that_on_TiO₂": {"without the inhibitor": {"r²SCAN+rVV10": [0.0, 0.4], "rev-vdW-DF2": [0.3, "0.0 to 1.2", "0.1 to 1.9"], "optB88-vdW": [0.0, 0.2, 0.8]}}, "at_400_C": {"the inhibitor": "By r²SCAN+rVV10, on Mo(110) the inhibitor thins or decomposes, and on TiO₂ it thins or decomposes. On Mo(110) heat breaks up a better-held molecule of the layer in very roughly 10^-11 s (C₆H₁₇N₂Si* → CH₂* + C₅H₁₅N₂Si*, -0.4 eV), though its fragments may rejoin. What that leaves can differ from the calculated gap. On TiO₂ heat removes a better-held molecule of the layer in very roughly 10^-6 s (C₄H₁₂NOSi* + H* → C₄H₁₃NOSi, +1.6 eV). What that leaves can differ from the calculated gap.", "without the inhibitor": "By r²SCAN+rVV10, on Mo(110) the precursor binds by 6.8 eV and stays, and is assumed to be taken up at every collision, which is an upper limit, as any barrier on its way in is left out. On TiO₂ the precursor is taken up by reacting (O–H* + MoCl₅ → O–MoCl₄* + HCl), at about 10^4 s⁻¹. Its calculated uptake is within tenfold on the two by r²SCAN+rVV10 and optB88-vdW, but left undecided between the two by rev-vdW-DF2. It's over 1 s⁻¹ on both by all 3 methods."}}, "run_times": {"about": "Measured hours of all the calculations that this pair draws on, most of which other records share. A card is a GPU.", "programs": ["dft", "dft", "PET-MAD-S 1.6.0", "simple-dftd3 1.7"], "r²SCAN+rVV10": {"core_hours": 1631.07, "card_hours": 1.32}, "rev-vdW-DF2": {"core_hours": 128.48}, "optB88-vdW": {"core_hours": 130.57}, "HSE06-D3(BJ)": {"core_hours": 0.36, "card_hours": 0.41}, "ωB97M-V": {"core_hours": 0.12, "card_hours": 0.2}, "searches, and other runs": {"core_hours": 635.43, "card_hours": 0.3}}}